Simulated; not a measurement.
{"formula": "LiGaO2", "space_group": "Pna2_1", "property": "the elastic constants, and the bulk, shear and Young's moduli", "method": {"name": "small strains, starting from the crystal as relaxed in r²SCAN+D4", "program": "our DFT code", "run_in": "r²SCAN+D4", "as_run": ["Our DFT code strained the relaxed crystal, in r²SCAN+D4."], "in_general": "The cell is strained slightly along each independent direction, its atoms are relaxed, and the elastic constants are read from the stresses, in the ground state's own method and magnetic order. The moduli are Hill's means for a dense polycrystal at 0 K. They say how a perfect crystal gives at first, and nothing of when it yields or breaks. Our DFT code, VASP or ABINIT gives the forces and stresses, and our own scripts fit the constants to them. Outside our DFT code they also relax the atoms, and they correct VASP's stress for its cutoff."}, "notes": ["Our DFT code strained the relaxed crystal, in r²SCAN+D4."], "values": {"bulk_modulus_in_GPa": 98, "shear_modulus_in_GPa": 51, "Young's_modulus_in_GPa": 130}, "structure": {"cell": {"a": 5.378, "b": 6.323, "c": 4.986}, "sites": [["Li", "4a", 0.0819, 0.1243, 0], ["Ga", "4a", 0.0834, 0.6261, -0.0041], ["O", "4a", 0.0707, 0.6139, 0.6249], ["O", "4a", 0.0902, 0.1367, 0.6061]], "relaxed_in": "r²SCAN+D4", "starting_structure": "a measured one from the Crystallography Open Database"}, "notes_on_the_results": {"notes": ["Elastic constants in GPa (atoms relaxed under strains of about 1%, x along a and y in the plane of a and b): C₁₁ = 184, C₁₂ = 75.7, C₁₃ = 58.8, C₂₂ = 151, C₂₃ = 57.4, C₃₃ = 165, C₄₄ = 53.3, C₅₅ = 45.0, C₆₆ = 53.8.", "A polycrystal, by Hill's mean: bulk modulus 97.8 GPa, shear modulus 50.7 GPa, Young's modulus 130 GPa, Poisson's ratio 0.28.", "A scan of these strained cells with the program dftd4 found no sharp step in D4."]}, "run_times": {"this_calculation": ["Our DFT code, r²SCAN+D4 relaxation in a fixed cell for the elastic constants, 7 runs (16 atoms, 120 k-points): from 17 s (5 steps) to 73 s (6 steps) on 16 vCPUs, summing to 3.8 min.", "dftd4, D4 dispersion coefficients under strain (16 atoms): 1 s on 4 vCPUs (Intel Xeon).", "Together these used 61 vCPU-minutes."]}}